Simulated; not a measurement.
{"material": "Pt(001) on HfO₂(001) (tetragonal zirconia structure)", "family": "metal films on oxides and halides", "design": {"metal": "Pt(001)", "substrate": "t-HfO2(001)"}, "interface": "Pt(001) on HfO₂(001) (tetragonal zirconia structure)", "metal_structure": "fcc", "model": "A clean film on a clean face, at 0 K. It is strained to a common cell with at least six of its atoms to a layer, and never to a smaller one or a multiple of that, even where the two lattices match, so it usually meets the face at many different sites. The work of adhesion is the work to part them, or twice the metal's surface energy if that is less. The contact angle follows from it by the Young–Dupré equation.", "method": "r²SCAN+rVV10 with PAW at 450 eV, in the DFT code. The learned potential PET-MAD searched for the face's reconstruction and the film's placing, and DFT relaxed the lowest that it found, with the ceramic's lower half held and the film's outer layers rigid. There is no dipole correction. Each material's crystal and surface energy, and an insulator's band edges, were calculated once beforehand, and aren't among this design's timed runs.", "check_against_measurements": {"summary": "The work of adhesion was compared with published wetting, mostly read at second hand (Harding 1970, Ogino 1973, Li 1992, Gladkikh 2015, and others). Nearly all is of liquid drops, whose works were divided by 0.78, the median ratio of the liquids' measured tensions to the calculated surface energies. On 46 pairs, changes were 0.73 J/m² off, against 0.84 for predicting none, but changes of substrate alone were no better than predicting none, and Fe, Co and Ni on silica came out about 1 J/m² too low. So the least change is supported only for a change of metal. A single contact angle, fitted to all pairs, does better, at 0.60. Pairs that reacted in the laboratory were left out, though some are allowed here, such as Ti on MgO. The angle was not scored, and the height and the barrier are unchecked. Three pairs that were found later, on Y₂O₃ and BaTiO₃, were missed by 0.4 to 0.6 J/m², and leave those figures nearly as they are. Only 16 of the listed crystals were compared, so the rest are unchecked, as are films of Sb, Bi and compounds.", "properties": {"work of adhesion": {"bar": "missed, with an error in a change of 0.73 J/m² where at most 0.45 was allowed, and 73% of signs right where 80% were needed", "least_change_taken_as_resolved": "0.8 J/m²"}}, "failed": {"a work of adhesion's change between two substrates": "an error in a change of 0.68 J/m², against a bar of 0.45 and 0.60 for predicting no change"}}, "work_of_adhesion_J_per_m2": 1.31, "work_to_part_J_per_m2": 1.31, "work_to_part_before_sides_relax_J_per_m2": 1.95, "work_to_part_by_PET_MAD_J_per_m2": 0.75, "given_back_as_sides_relax_J_per_m2": {"film": 0.19, "ceramic": 0.45}, "contact_angle_degrees": 118, "metal_surface_energy_J_per_m2": 2.5, "ceramic_surface_energy_mean_of_both_faces_J_per_m2": 1.74, "first_layer_above_highest_ceramic_atom_angstrom": 1.84, "first_layer_to_nearest_ceramic_atom": {"Pt–O": {"least_angstrom": 2.04, "mean_angstrom": 2.41, "film_atoms": 8, "film_atoms_near_the_least": 5, "near_means_within_angstrom": 0.35}, "Pt–Hf": {"least_angstrom": 2.82, "mean_angstrom": 3.07, "film_atoms": 8, "film_atoms_near_the_least": 6, "near_means_within_angstrom": 0.35}}, "in_the_top_angstrom_of_a_cell_of_the_bare_face": "1 O and 1 Hf", "area_angstrom2": 63.7, "film_principal_strains": [0.0163, 0.0163], "angle_as_laid_between_film_shortest_in_plane_bond_and_face_shortest_repeat_degrees": 18.4, "k_mesh": [3, 3, 1], "electron_barrier_with_HSE06_edges_eV": 2.67, "ceramic_HSE06_gap_on_its_mesh_eV": 6.36, "barrier_range_over_the_middle_atoms_eV": 0.37, "barrier_definition": "The bulk's HSE06 conduction edge, lined up on the electrostatic potential at the slab's middle atoms, less the slab's r²SCAN+rVV10 Fermi level. The range is the span of those atoms' line-ups. That span is between single sites of a thin, relaxed slab, and isn't the mean's error. In 173 test designs the innermost atoms alone moved the mean by at most about 0.25 eV.", "bulk_HSE06_and_r2SCAN_edges_seconds_on_16_CPUs": 11, "structure_relaxed_by_PET_MAD": {"cell_angstrom": [[3.569, 7.137, 0.0], [-7.137, 3.569, 0.0], [0.0, 0.0, 28.493]], "elements": ["O", "O", "O", "O", "O", "Hf", "Hf", "Hf", "Hf", "Hf", "O", "O", "O", "O", "O", "O", "O", "O", "O", "O", "Hf", "Hf", "Hf", "Hf", "Hf", "O", "O", "O", "O", "O", "O", "O", "O", "O", "O", "Hf", "Hf", "Hf", "Hf", "Hf", "O", "O", "O", "O", "O", "O", "O", "O", "O", "O", "Hf", "Hf", "Hf", "Hf", "Hf", "O", "O", "O", "O", "O", "Pt", "Pt", "Pt", "Pt", "Pt", "Pt", "Pt", "Pt", "Pt", "Pt", "Pt", "Pt", "Pt", "Pt", "Pt", "Pt", "Pt", "Pt", "Pt", "Pt", "Pt", "Pt", "Pt", "Pt", "Pt", "Pt", "Pt", "Pt", "Pt", "Pt", "Pt", "Pt"], "positions_angstrom": [[-1.844, 3.571, 5.5], [-1.844, 7.14, 5.5], [-5.413, 3.571, 5.5], [1.724, 3.571, 5.5], [1.724, 7.14, 5.5], [-3.631, 3.571, 6.44], [-3.631, 7.139, 6.44], [3.506, 7.139, 6.44], [-0.062, 3.571, 6.44], [-0.062, 7.139, 6.44], [-3.628, 5.355, 7.374], [-3.628, 8.924, 7.374], [-0.059, 1.786, 7.374], [-0.059, 5.355, 7.374], [-0.059, 8.924, 7.374], [-1.828, 3.57, 8.092], [-1.828, 7.139, 8.092], [-5.396, 3.57, 8.092], [1.741, 3.57, 8.092], [1.741, 7.139, 8.092], [-1.78, 5.355, 9.068], [-1.78, 8.923, 9.068], [-5.349, 5.355, 9.068], [1.788, 5.355, 9.068], [-1.78, 1.786, 9.068], [-3.569, 5.353, 10.091], [-3.569, 8.922, 10.091], [-0.0, 1.784, 10.091], [-0.0, 5.353, 10.091], [-3.569, 1.784, 10.091], [-1.775, 3.567, 10.739], [-1.796, 7.135, 10.701], [-5.361, 3.585, 10.754], [1.788, 3.566, 10.68], [1.769, 7.152, 10.765], [-3.55, 3.565, 11.688], [-3.578, 7.161, 11.687], [-7.139, 3.632, 11.717], [0.043, 3.574, 11.669], [-0.036, 7.164, 11.691], [-3.684, 5.349, 12.684], [-3.642, 8.967, 12.686], [-0.068, 1.836, 12.718], [-0.08, 5.351, 12.694], [-0.234, 8.933, 12.672], [-1.996, 3.52, 13.447], [-1.898, 7.11, 13.333], [-5.555, 3.62, 13.499], [1.747, 3.616, 13.306], [1.732, 7.21, 13.488], [-1.82, 5.336, 14.258], [-1.874, 8.913, 14.265], [-5.361, 5.424, 14.322], [1.746, 5.382, 14.306], [-1.795, 1.817, 14.516], [-3.567, 5.378, 15.246], [-3.645, 8.466, 15.173], [0.032, 2.399, 15.2], [-0.053, 5.409, 15.216], [-0.135, 8.81, 15.246], [-2.048, 11.19, 17.164], [-1.186, 8.664, 17.078], [-5.536, 12.963, 17.318], [-4.761, 10.402, 17.148], [-3.948, 7.756, 17.088], [0.739, 12.0, 17.112], [-7.43, 9.622, 17.151], [-2.881, 13.762, 17.064], [-1.097, 13.103, 19.035], [-0.249, 10.382, 19.122], [-4.754, 14.858, 19.077], [-3.774, 12.095, 19.15], [-2.888, 9.404, 19.067], [-2.024, 6.802, 19.06], [-6.517, 11.18, 19.124], [-5.656, 8.496, 19.061], [-2.022, 11.233, 21.03], [-1.13, 8.557, 21.03], [-5.591, 13.017, 21.03], [-4.699, 10.341, 21.03], [-3.807, 7.664, 21.03], [0.654, 12.125, 21.03], [-7.375, 9.449, 21.03], [-2.914, 13.91, 21.03], [-1.13, 13.017, 22.993], [-0.238, 10.341, 22.993], [-4.699, 14.802, 22.993], [-3.806, 12.125, 22.993], [-2.914, 9.449, 22.993], [-2.022, 6.772, 22.993], [-6.483, 11.233, 22.993], [-5.591, 8.557, 22.993]]}, "structure_relaxed_by_DFT": {"cell_angstrom": [[3.569, 7.137, 0.0], [-7.137, 3.569, 0.0], [0.0, 0.0, 28.493]], "elements": ["O", "O", "O", "O", "O", "Hf", "Hf", "Hf", "Hf", "Hf", "O", "O", "O", "O", "O", "O", "O", "O", "O", "O", "Hf", "Hf", "Hf", "Hf", "Hf", "O", "O", "O", "O", "O", "O", "O", "O", "O", "O", "Hf", "Hf", "Hf", "Hf", "Hf", "O", "O", "O", "O", "O", "O", "O", "O", "O", "O", "Hf", "Hf", "Hf", "Hf", "Hf", "O", "O", "O", "O", "O", "Pt", "Pt", "Pt", "Pt", "Pt", "Pt", "Pt", "Pt", "Pt", "Pt", "Pt", "Pt", "Pt", "Pt", "Pt", "Pt", "Pt", "Pt", "Pt", "Pt", "Pt", "Pt", "Pt", "Pt", "Pt", "Pt", "Pt", "Pt", "Pt", "Pt", "Pt", "Pt"], "positions_angstrom": [[-1.844, 3.571, 5.5], [-1.844, 7.14, 5.5], [-5.413, 3.571, 5.5], [1.724, 3.571, 5.5], [1.724, 7.14, 5.5], [-3.631, 3.571, 6.44], [-3.631, 7.139, 6.44], [3.506, 7.139, 6.44], [-0.062, 3.571, 6.44], [-0.062, 7.139, 6.44], [-3.628, 5.355, 7.374], [-3.628, 8.924, 7.374], [-0.059, 1.786, 7.374], [-0.059, 5.355, 7.374], [-0.059, 8.924, 7.374], [-1.828, 3.57, 8.092], [-1.828, 7.139, 8.092], [-5.396, 3.57, 8.092], [1.741, 3.57, 8.092], [1.741, 7.139, 8.092], [-1.78, 5.355, 9.068], [-1.78, 8.923, 9.068], [-5.349, 5.355, 9.068], [1.788, 5.355, 9.068], [-1.78, 1.786, 9.068], [-3.569, 5.353, 10.091], [-3.569, 8.922, 10.091], [0.0, 1.784, 10.091], [0.0, 5.353, 10.091], [-3.569, 1.784, 10.091], [-1.774, 3.56, 10.721], [-1.796, 7.128, 10.68], [-5.358, 3.578, 10.721], [1.789, 3.56, 10.667], [1.77, 7.142, 10.728], [-3.55, 3.544, 11.695], [-3.579, 7.134, 11.7], [-7.14, 3.594, 11.7], [0.045, 3.54, 11.684], [-0.038, 7.125, 11.696], [-3.65, 5.334, 12.668], [-3.602, 8.945, 12.662], [-0.061, 1.793, 12.702], [-0.066, 5.315, 12.672], [-0.194, 8.906, 12.65], [-1.988, 3.497, 13.403], [-1.83, 7.088, 13.294], [-5.496, 3.601, 13.436], [1.769, 3.589, 13.28], [1.748, 7.161, 13.414], [-1.808, 5.308, 14.229], [-1.833, 8.899, 14.235], [-5.37, 5.39, 14.323], [1.779, 5.364, 14.304], [-1.77, 1.769, 14.461], [-3.55, 5.456, 15.191], [-3.592, 8.352, 15.076], [0.02, 2.486, 15.099], [-0.041, 5.38, 15.174], [-0.093, 8.811, 15.202], [-2.076, 11.184, 17.02], [-1.231, 8.649, 17.028], [-5.543, 13.006, 17.224], [-4.774, 10.466, 16.952], [-4.016, 7.847, 17.008], [0.713, 12.012, 17.05], [-7.428, 9.632, 17.092], [-2.871, 13.751, 16.989], [-1.124, 13.087, 18.948], [-0.274, 10.385, 19.024], [-4.724, 14.864, 18.993], [-3.784, 12.12, 19.04], [-2.95, 9.453, 18.982], [-2.072, 6.826, 18.972], [-6.532, 11.232, 19.03], [-5.653, 8.553, 18.982], [-2.044, 11.259, 20.898], [-1.152, 8.583, 20.898], [-5.613, 13.044, 20.898], [-4.721, 10.367, 20.898], [-3.829, 7.691, 20.898], [0.632, 12.151, 20.898], [-7.397, 9.475, 20.898], [-2.936, 13.936, 20.898], [-1.152, 13.044, 22.861], [-0.26, 10.367, 22.861], [-4.721, 14.828, 22.861], [-3.829, 12.151, 22.861], [-2.936, 9.475, 22.861], [-2.044, 6.798, 22.861], [-6.505, 11.259, 22.861], [-5.613, 8.583, 22.861]]}, "run_times": ["search of a film's placings with PET-MAD (92 atoms): 91 s on 16 vCPUs (AMD EPYC).", "r²SCAN+rVV10 relaxation of a slab, 5 runs (32 to 92 atoms): 56 to 345 s each on 16 vCPUs (AMD EPYC, Intel Xeon).", "r²SCAN+rVV10 levels of a slab (92 atoms): 63 s on 16 vCPUs (AMD EPYC)."]}